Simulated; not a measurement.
{"formula": "Sc6PS4", "space_group": "Cmcm", "property": "relaxed structure and formation energy", "method": {"name": "r²SCAN", "program": "dft", "known_error": "On compounds other than oxides and halides in our tests, it missed measured formation enthalpies by 0.06 eV per atom and volumes by 1.6% on average. Its competing phases and elements may have used any of our builds. Put on one zero, their energies agreed within 0.13 meV per atom in nine of ten, but about one magnetic run in fifty ended in another state."}, "notes": ["A learned potential took the relaxation's first steps, and DFT finished it. No distortion of lower symmetry was looked for, except any that an order of spins or orbitals brings, so the crystal may be unstable against one.", "The hull is built from a list of measured and predicted phases of these elements, in the same method. Most of those were relaxed by a learned potential and then loosely by DFT, which in a few left the potential's cell as it was.", "In our tests the cohesive energies of 22 transition metals missed by 0.4 eV per atom on average, and a compound carries its elements' errors in proportion.", "The states at the Fermi level are averaged over about 0.1 eV.", "A label such as Sc1 counts that element's sites, in the structure's order.", "The formation energy is relative to hcp Sc (ferromagnetic in r²SCAN, unlike the real metal; the moments lower that metal by about 40 meV per Sc atom), black P (measured enthalpies usually start from red P or else from white P, which lies higher) and orthorhombic S₈.", "Our list of phases has no other structure of this formula, so none was compared."], "values": {"formation_energy_eV_per_atom": -1.846, "energy_above_hull_meV_per_atom": 30, "cohesive_energy_eV_per_atom": 5.43, "band_gap_eV": 0.0, "states_at_fermi_level_per_eV_per_atom": 0.53, "unenhanced_sommerfeld_coefficient_mJ_per_K2_per_mol_of_atoms": 1.25, "density_g_per_cm3": 3.56, "volume_Å3_per_atom": 18.21, "magnetic_order": "none", "dimensions_of_bonding": 3, "is_polar": false, "nearest_neighbours_Å": {"Sc–S": 2.49, "Sc–P": 2.61}, "neighbours": {"Sc1": "6 S (2 at 2.54 and 4 at 2.59 Å) and 12 Sc at 3.62 to 3.74 Å [ScS₆ octahedron]", "Sc2": "2 S at 2.49 Å, 2 P at 2.61 Å and 12 Sc (4 at 3.42, 6 at 3.61 and 2 at 3.65 Å)", "Sc3": "5 S (2 at 2.58, 2 at 2.61 and 1 at 2.70 Å), 1 P at 3.05 Å and 10 Sc at 3.42 to 3.74 Å [ScS₅P octahedron, angles 82 to 98°]", "Sc4": "3 S (1 at 2.55 and 2 at 2.58 Å), 2 P at 2.76 Å and 11 Sc at 3.05 to 3.65 Å", "P": "8 Sc (2 at 2.61, 4 at 2.76 and 2 at 3.05 Å)", "S1": "6 Sc (1 at 2.49, 1 at 2.54 and 4 at 2.58 Å)", "S2": "6 Sc at 2.55 to 2.70 Å"}, "lowest_mixture_of_other_formulas": [{"formula": "Sc3PS2", "space_group": "Immm", "share_of_atoms": 0.545, "formation_energy_eV_per_atom": -2.025, "structure_is_from": "Alexandria"}, {"formula": "ScS", "space_group": "P6_3/mmc", "share_of_atoms": 0.364, "formation_energy_eV_per_atom": -2.123, "structure_is_by_analogy": true}, {"formula": "Sc", "share_of_atoms": 0.091}], "energy_above_that_mixture_meV_per_atom": 30}, "structure": {"cell": {"a": 3.647, "b": 11.981, "c": 18.332}, "sites": [["Sc", "4a", 0, 0, 0], ["Sc", "4c", 0, 0.1719, 0.25], ["Sc", "8f", 0, 0.2709, 0.5964], ["Sc", "8f", 0, 0.4451, 0.1667], ["P", "4c", 0, 0.8274, 0.25], ["S", "8f", 0, 0.0846, 0.1269], ["S", "8f", 0, 0.3584, 0.0394]], "relaxed_in": "r²SCAN", "before_relaxation": {"source": "a calculated one from the Alexandria database", "space_group": "Cmcm", "cell": {"a": 3.653, "b": 11.974, "c": 18.389}, "sites": [["Sc", "4a", 0, 0, 0], ["Sc", "4c", 0, 0.1718, 0.25], ["Sc", "8f", 0, 0.2726, 0.5962], ["Sc", "8f", 0, 0.4441, 0.1664], ["P", "4c", 0, 0.8278, 0.25], ["S", "8f", 0, 0.0837, 0.1272], ["S", "8f", 0, 0.3577, 0.0392]]}}, "notes_on_the_results": {"notes": ["Through its 0 to 2 P and 2 to 6 S, each Sc shares edges with 6 to 12 Sc, and corners with 6 to 12 Sc (Sc–S/P–Sc 89 to 179°).", "The relaxed crystal is itself among the listed phases, one from Alexandria.", "No lower state came from starting with parallel or opposed spins. The first, coarse run had moments, which died in the relaxation."]}, "run_times": {"relaxation_and_ground_state": ["The learned potential PET-MAD, first guess at the structure, which DFT may not use (22 atoms): 15 s on 4 vCPUs (AMD EPYC).", "r²SCAN single point, 3 runs (22 atoms): from 23 s (80 k-points, light settings) to 48 s (40 k-points, spin-polarised) on 4 vCPUs (AMD EPYC), summing to 96 s.", "r²SCAN single point, 9 runs: from 18 s (22 atoms, 216 k-points) to 69 s (44 atoms, 48 k-points, spin-polarised, light settings) on 16 vCPUs (AMD EPYC), summing to 4.4 min.", "r²SCAN relaxation, 2 runs (22 atoms, 90 k-points, spin-polarised, 5 steps): 45 to 57 s each on 16 vCPUs (AMD EPYC).", "r²SCAN single point with band energies (22 atoms, 216 k-points, bands at 126 k-points): 35 s on 16 vCPUs (AMD EPYC).", "Together these used 1.9 vCPU-hours."]}}